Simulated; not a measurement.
{"formula": "Rb2NiBr5", "space_group": "I4mm", "property": "band gap", "method": {"name": "HSE06, without phonons or spin–orbit coupling", "program": "dft", "known_error": "In our tests on 44 magnetic insulators of 3d metals, HSE06 missed the measured gap, mostly an edge of absorption, by 0.7 eV on average, and was usually too wide."}, "notes": ["The least direct gap is taken within one spin.", "HSE06's band edges were sought on its k-mesh, at points where the ground state's bands lie at or near their edges, and where its own levels pointed to a narrower gap. So a place that symmetry doesn't fix is usually taken from those bands, and is only rough.", "HSE06 can hold up moments and open a false gap in a compound that is really a metal, as many with one d electron or a mixed valence are.", "Coordinates of k are in the reciprocal axes of the conventional cell.", "The remaining notes are on the crystal's structure and ground state.", "r²SCAN+U+rVV10 can choose the wrong magnetic order, or give one to a crystal that really has none."], "structure": {"cell": {"a": 7.499, "c": 9.392}, "sites": [["Rb", "4b", 0, 0.5, 0], ["Ni", "2a", 0, 0, 0.2144], ["Br", "2a", 0, 0, 0.9543], ["Br", "8c", 0.2249, 0.2249, 0.2523]], "relaxed_in": "r²SCAN+U+rVV10 (U = 2.4 eV on Ni)", "starting_structure": "a calculated one from the Open Quantum Materials Database"}, "values": {"band_gap_eV": 0.73, "gap_type": "indirect", "valence_top_at": "near k = (0.17, 0.17, 0)", "conduction_bottom_at": "zone-boundary point k = (0.5, 0.5, 0.5)", "least_direct_gap_eV": 0.76, "least_direct_gap_at": "zone-boundary point k = (0.5, 0.5, 0)", "sizes_of_the_largest_moments_within_atomic_spheres_μB": {"Ni": 1.24}}, "ground_state": {"method": "r²SCAN+U+rVV10", "program": "dft", "energy_above_hull_meV_per_atom": 90, "band_gap_eV": 0.3, "magnetic_order": "ferromagnetic"}, "notes_on_the_results": {"notes": ["Both edges belong to the majority spin."]}, "run_times": {"this_property": ["HSE06 single point with band energies, 3 runs (8 atoms, 3×3×3 k-mesh, spin-polarised): from 39 s to 50 s (both of those: bands at 9 k-points) on 16 vCPUs (Intel Xeon), summing to 2.3 min.", "PBEsol+U single point, 2 runs (8 atoms, 2×2×2 k-mesh, spin-polarised): 6 to 7 s each on 4 vCPUs (Intel Xeon).", "PBEsol+U search for the lowest filling of the orbitals (8 atoms, 2×2×2 k-mesh, spin-polarised, light settings): 5 s on 4 vCPUs (Intel Xeon).", "Together these used 37 vCPU-minutes."]}}